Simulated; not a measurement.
{"formula": "Cd2ScTaO6", "space_group": "P2_1/c", "property": "refractive index and optical absorption", "method": {"name": "r²SCAN by independent particles, moved to HSE06's gap, without excitons, local fields, phonons or spin–orbit coupling", "program": "dft", "known_error": "In our tests on 54 crystals with direct gaps over 1.2 eV, it missed the refractive index measured below the gap by 3% on average, while Abbe numbers were about a quarter too high, and absorption near the edge was often only half the measured."}, "notes": ["The onsets share the error of HSE06's gap. In our tests on 35 oxides of early transition metals to which it gave over 4 eV, HSE06's gap was always wider than the measured one, mostly an edge of absorption, by 1.0 eV on average.", "The remaining notes are on the crystal's structure and ground state.", "In a wide-gap oxide of Ti, V, Nb, Ta, Mo or W, the gap in r²SCAN is typically 0 to 15% below the measured edge of absorption, by our tests."], "structure": {"cell": {"a": 5.437, "b": 5.593, "c": 9.556, "beta": 124.58}, "sites": [["Cd", "4e", 0.2604, 0.0453, 0.7499], ["Sc", "2a", 0, 0, 0], ["Ta", "2d", 0.5, 0, 0.5], ["O", "4e", 0.1523, 0.0434, 0.2577], ["O", "4e", 0.2543, 0.6898, 0.0533], ["O", "4e", 0.3741, 0.2037, 0.0587]], "relaxed_in": "r²SCAN", "starting_structure": "a calculated one from the Alexandria database"}, "values": {"refractive_index_at_long_wavelengths": 2.14, "electronic_permittivity": 4.58, "refractive_index_at_589_nm": 2.2, "refractive_index_at_589_nm_by_polarisation": {"at 48° from c": 2.18, "along b": 2.2, "at 14° from a": 2.21}, "birefringence_at_long_wavelengths": 0.027, "birefringence_at_589_nm": 0.03, "abbe_number": 28, "onset_of_direct_absorption_at_1_per_μm_eV": 4.53, "onset_above_band_gap_eV": 0.3, "onset_of_direct_absorption_at_10_per_μm_eV": 5.24, "direct_absorption_at_589_nm_per_μm": 0, "efficiency_of_an_ideal_solar_cell_0.5_μm_thick_by_direct_absorption_percent": 0.0}, "ground_state": {"method": "r²SCAN", "program": "dft", "energy_above_hull_meV_per_atom": 0, "magnetic_order": "none"}, "notes_on_the_results": {"notes": ["Every transition is moved up by 0.96 eV, which makes the least direct gap 4.23 eV, as in HSE06. That is also its band gap.", "The transition across r²SCAN's least direct gap, at Γ, is forbidden or nearly so: its Kane energy 2|p|²/m is under 0.01 eV. The first transition at that point whose mean Kane energy is 1 eV or more lies 0.30 eV higher.", "Direct absorption that is under 1 per μm, but can still matter in a thick piece, begins at the least direct gap of 4.23 eV.", "The polarisations' onsets lie close together: their spread, from where one reaches 1 per μm to where all do, is 0.04 eV.", "Up to 11 eV, the mean ε₂, smoothed by 0.1 eV, has peaks of 6.5 at 5.9 eV and 6.6 at 7.2 eV."]}, "run_times": {"this_property": ["HSE06 single point with band energies (20 atoms, 24 k-points, bands at 4 k-points): 36 s on 16 vCPUs (Intel Xeon).", "r²SCAN single point with independent-particle optics (20 atoms, 72 k-points, 36-point k-mesh for the optics, 175 bands, k·p interpolation between the k-points): 2.0 min on 4 vCPUs (Intel Xeon).", "r²SCAN single point with independent-particle optics (20 atoms, 72 k-points, 1 k-point for the optics, 51 empty bands): 41 s on 4 vCPUs (Intel Xeon).", "Together these used 20 vCPU-minutes."]}}